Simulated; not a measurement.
{"formula": "BiGaTe", "space_group": "Pm", "property": "piezoelectric response", "method": {"name": "r²SCAN+rVV10, from the Berry phases and stresses of strained cells, the Born charges and the vibrations at Γ, at 0 K, with the response to a field in r²SCAN", "program": "dft", "known_error": "In our tests of r²SCAN on three crystals like wurtzite, d₃₃ was 2 to 20% from the measured one, and a soft crystal's coefficients, or those whose electrons' and atoms' parts largely cancel, can be much further off."}, "notes": ["The coefficients are the independent ones of one domain, in Voigt's notation, with x along a and y in the plane of a and b. e is for a held strain, and d for a free crystal. Both change sign in the inverted crystal.", "The remaining notes are on the crystal's structure and ground state.", "The ground state's two gaps alone don't show whether spin–orbit coupling has inverted the bands.", "Without spin–orbit coupling, the gap in r²SCAN+rVV10 of a compound of Pb, Bi or Po can be far wider than the real one, as it is in PbTe and Bi₂Te₃.", "With spin–orbit coupling a gap in r²SCAN+rVV10 is usually too narrow, unless the bands are inverted, so it needn't be nearer the real one than the gap without."], "caution": "Some of these results are doubtful; see the notes after them.", "structure": {"cell": {"a": 6.856, "b": 4.163, "c": 7.632, "beta": 106.73}, "sites": [["Bi", "1a", 0, 0, 0], ["Bi", "1b", 0.3189, 0.5, 0.0157], ["Ga", "1a", 0.0438, 0, 0.3646], ["Ga", "1b", 0.5022, 0.5, 0.3856], ["Te", "1a", 0.4261, 0, 0.5795], ["Te", "1b", 0.9066, 0.5, 0.5156]], "relaxed_in": "r²SCAN+rVV10", "starting_structure": "a calculated one from the Alexandria database"}, "values": {"largest_longitudinal_e_C_per_m2": 0.29, "largest_longitudinal_d_pC_per_N": 12.2, "largest_shear_d_pC_per_N": 21.0, "size_of_hydrostatic_d_pC_per_N": 9.3, "largest_longitudinal_g_mV_m_per_N": 131, "largest_thickness_coupling_k2_percent": 3.4, "largest_shear_thickness_coupling_k2_percent": 2.3, "largest_clamped_film_e31f_C_per_m2": 0.2, "largest_harvesting_figure_GPa": 0.43, "e_C_per_m2": {"e11": -0.06, "e12": 0.1, "e13": 0.01, "e15": 0.07, "e24": 0.13, "e26": 0.06, "e31": 0.06, "e32": -0.03, "e33": 0.29, "e35": 0.01}, "d_pC_per_N": {"d11": -3.0, "d12": 2.9, "d13": 0.6, "d15": 17.4, "d24": 20.1, "d26": 6.1, "d31": -0.1, "d32": -2.0, "d33": 11.4, "d35": 2.2}, "elastic_constants_GPa": {"C11": 50.6, "C12": 17.2, "C13": 8.0, "C22": 67.8, "C23": 10.0, "C33": 27.7, "C44": 7.3, "C55": 4.7, "C66": 20.9, "C15": 1.9, "C25": -2.7, "C35": -0.5, "C46": -3.2}}, "ground_state": {"method": "r²SCAN+rVV10", "program": "dft", "energy_above_hull_meV_per_atom": 50, "magnetic_order": "none"}, "notes_on_the_results": {"notes": ["The longitudinal e is largest in size along (x, y, z) = (0.07, 0.00, 1.00), at +0.29 C/m². Of that, −0.12 comes from the electrons with the atoms held, and +0.41 from the atoms' shifts, to which the vibration at 102 cm⁻¹ (54% Te and 43% Bi, by kinetic energy) gives +0.49.", "A plate's most nearly longitudinal thickness vibration has a coupling k² of up to 3.4%, with the plate's normal along (x, y, z) = (0.14, 0.00, 0.99). Along it, the static permittivity with the cell held is 10.0, and the stiffness against stretching is 27 GPa. A shear thickness vibration's k² is up to 2.3%, with the normal along (x, y, z) = (−0.05, 0.84, 0.54). Its motion is along (x, y, z) = (0.36, −0.15, 0.92), with an e of 0.17 C/m² in size and a stiffness at zero field of 10.9 GPa. The static permittivity along that normal is 13.0.", "In a film that its substrate holds in the plane, the transverse coefficient e₃₁,f, which is the charge on its faces for a stretch in the plane, is up to 0.20 C/m² in size, with the film's normal along (x, y, z) = (−0.82, 0.00, 0.57). With that normal, e₃₁,f is −0.20 C/m² for a stretch along (x, y, z) = (0.00, 1.00, 0.00), against −0.02 for one across that. Of the −0.20, −0.31 comes from the electrons with the atoms held, and +0.11 from the atoms' shifts, to which the vibration at 176 cm⁻¹ (66% Ga and 33% Te, by kinetic energy) gives +0.06. The harvesting figure e₃₁,f²/ε is up to 0.43 GPa, with the normal along (x, y, z) = (−0.80, 0.00, 0.61), where the film's relative permittivity is 11.0.", "In size, the largest longitudinal d is 12.2 pC/N, along (x, y, z) = (0.36, 0.36, 0.86). The largest voltage coefficient g of a plate with electrodes on its faces, which is d over the free crystal's permittivity, both along its normal, is 131 mV m/N, along (x, y, z) = (0.33, 0.00, 0.95). The largest shear coefficient of any cut is 21.0 pC/N in size, with the field along b, and the shear in a plane that contains the field. The hydrostatic coefficient, which is the polarisation that an equal pressure on all sides gives, is 9.3 pC/N in size.", "Spin–orbit coupling more than halves the gap in r²SCAN+rVV10, so these values, which leave it out, may be far off."]}, "run_times": {"this_property": ["r²SCAN+rVV10 finite-difference Γ-point phonons with their ground state (6 atoms, 120 k-points): 68 s on 16 vCPUs (AMD EPYC).", "r²SCAN DFPT permittivity and Born charges with their ground state (6 atoms, 120 k-points, 462-point k-mesh for the density and further k-points of its own for the field's response): 2.9 min on 16 vCPUs (AMD EPYC).", "r²SCAN+rVV10 single point with Berry-phase polarisation, 5 runs (6 atoms, 200 k-points): 48 to 56 s each on 4 vCPUs (Intel Xeon), summing to 4.4 min.", "r²SCAN+rVV10 single point with Berry-phase polarisation, 4 runs (6 atoms, 200 k-points): 7 to 24 s each on 16 vCPUs, summing to 48 s.", "Together these used 95 vCPU-minutes."]}}